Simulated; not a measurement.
{"series": "Co(tmeda)Cl* (tmeda is tetramethylethylenediamine, C6H16N2), on the clean faces of conductors", "what_changes": "the face", "about": "These values are gathered from the members' own records, and the series may have further members that aren't given here. A pair of members is compared in the methods that have both. The methods disagree on it if two put it in opposite orders, each by more than any stated margin, and it's otherwise too close to tell if one is within that margin. Signs are counted likewise. A percentage is null where the mean size is within the margin. Agreement between methods doesn't show that they're right.", "quantities": [{"quantity": "the energy of Co(solid) + 6 CH4(g) + 2 NH3(g) + HCl(g) → Co(tmeda)Cl* + 7.5 H2(g), in eV", "methods_and_checks": ["Plane-wave PAW DFT. rev-vdW-DF2 made the structures and vibrations, from starts that learned potentials proposed, and r²SCAN+rVV10, optB88-vdW and RPBE are single points on those structures. optB88-vdW is close kin to rev-vdW-DF2, so their agreement shows little, and RPBE has no dispersion, so it binds large fragments too weakly. A star marks what is adsorbed. Each fragment is alone in its cell on a clean face, where a film that grows is crowded and rough. Energies are electronic, with no zero-point energy unless they say so. Against 9 binding energies of H, O and small molecules on Ru, Rh and Ir, derived from measurements, the mean absolute error was 0.33 eV (29% of the mean size) in rev-vdW-DF2, 0.49 (43%) in r²SCAN+rVV10, 0.33 (29%) in optB88-vdW and 0.29 (25%) in RPBE. In rev-vdW-DF2, all of them were too strong. RPBE's error is mostly that of NH₃ and two alkanes, which it binds too weakly or not at all. In rev-vdW-DF2, 7 differences between them of over 0.2 eV (0.61 on average) were 25% off, and 100% had the right sign. So rev-vdW-DF2 missed our pass mark (0.2 eV and 25%, with differences under 50% off and 85% right in sign). Trends between faces are barely tested. No measured case had a halogen, a precursor or a large ligand, or was on Mo or a compound. In all 26 whole reactions that were checked against tabulated enthalpies (of metal halides, carbonyls and RuO₄), all four methods put the way from the gaseous precursor to the film too far uphill, by a mean 1.6 to 1.9 eV a molecule (47% to 57% of the mean size). Their spread doesn't show this error, and how it's shared among the steps is unknown."], "members": [{"member": "Co(0001)", "note": "It has a pose 0.29 eV lower in rev-vdW-DF2 that counts as broken, though its Co–Cl distance is only 2.90 Å, so its energy depends on where a bond is taken to end. In DFT 2 of its 6 starts didn't stay whole, and the lowest of those became Co(tmeda)* + Cl*, so this minimum may be a high and short-lived one, whose energy is no guide to how strongly the face binds it.", "rev-vdW-DF2": 3.48, "r²SCAN+rVV10": 3.59, "optB88-vdW": 3.2, "RPBE": 6.97}, {"member": "CoAl(110)", "note": "It has a moment, but r²SCAN+rVV10 would make the whole slab a magnet. So that method ran without spin, and its energy includes rev-vdW-DF2's change with spin, of -0.22 eV. The solid metal has r²SCAN+rVV10's own change with spin, which is larger than rev-vdW-DF2's. So no energy against it is given in that method where the surface takes rev-vdW-DF2's. In DFT 3 of its 4 starts didn't stay whole, and the lowest of those became Co(tmeda)* + Cl*, so this minimum may be a high and short-lived one, whose energy is no guide to how strongly the face binds it.", "rev-vdW-DF2": 3.68, "optB88-vdW": 3.41, "RPBE": 6.69}, {"member": "CoSi(100)", "rev-vdW-DF2": 2.83, "r²SCAN+rVV10": 3.35, "optB88-vdW": 2.63, "RPBE": 6.4}, {"member": "CoSi₂(110)", "note": "In DFT 1 of its 3 starts didn't stay whole, and the lowest of those became Co(tmeda)* + Cl*, so this minimum may be a high and short-lived one, whose energy is no guide to how strongly the face binds it.", "rev-vdW-DF2": 3.15, "r²SCAN+rVV10": 3.65, "optB88-vdW": 2.94, "RPBE": 6.45}, {"member": "CoSi₂(111)", "note": "In DFT 2 of its 6 starts didn't stay whole, and the lowest of those became Co(tmeda)* + Cl*, so this minimum may be a high and short-lived one, whose energy is no guide to how strongly the face binds it.", "rev-vdW-DF2": 3.16, "r²SCAN+rVV10": 3.7, "optB88-vdW": 3.04, "RPBE": 6.49}], "agreement": {"margin": 0.05, "all methods but RPBE": {"on_each_member's_sign": {"agree": 5, "disagree": 0}, "on_each_pair's_order": {"agree": 7, "disagree": 2, "too_close_to_tell": 1}}, "all methods": {"on_each_member's_sign": {"agree": 5, "disagree": 0}, "on_each_pair's_order": {"agree": 5, "disagree": 3, "too_close_to_tell": 2}}, "optB88-vdW against rev-vdW-DF2": {"on_each_member's_sign": {"agree": 5, "disagree": 0}, "on_each_pair's_order": {"agree": 9, "disagree": 0, "too_close_to_tell": 1}, "mean_difference": -0.216, "mean_absolute_difference_as_percent_of_the_mean_size": 6.6, "mean_absolute_difference_in_changes_between_members_as_percent_of_their_mean_size": 19.2}, "r²SCAN+rVV10 against rev-vdW-DF2": {"on_each_member's_sign": {"agree": 4, "disagree": 0}, "on_each_pair's_order": {"agree": 3, "disagree": 2, "too_close_to_tell": 1}, "mean_difference": 0.417, "mean_absolute_difference_as_percent_of_the_mean_size": 13.2, "mean_absolute_difference_in_changes_between_members_as_percent_of_their_mean_size": 66.8}, "RPBE against rev-vdW-DF2": {"on_each_member's_sign": {"agree": 5, "disagree": 0}, "on_each_pair's_order": {"agree": 7, "disagree": 1, "too_close_to_tell": 2}, "mean_difference": 3.34, "mean_absolute_difference_as_percent_of_the_mean_size": 102.5, "mean_absolute_difference_in_changes_between_members_as_percent_of_their_mean_size": 64.5}}}]}